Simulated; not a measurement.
{"formula": "Ba2Sr3Zn7", "space_group": "P-62m", "property": "electric field gradients and quadrupole couplings", "method": {"name": "r²SCAN", "program": "dft", "known_error": "In our tests on 74 crystals, none a known magnet or with a U, 83 quadrupole couplings lay typically 10% from the measured ones, but small ones can be far off, and in four salts with nearly degenerate d orbitals Fe's Mössbauer splittings were mostly 1.6 to 3 times too large."}, "notes": ["The gradients are for atoms at rest. Vzz is the tensor's principal value of largest size. A coupling is the size of eQVzz/h, for the isotope's tabulated quadrupole moment Q (Stone, IAEA, INDC(NDS)-0833, 2021). A site's number counts its element's sites in the structure's order.", "The gradients are those of the magnetic state, whose order, uneven filling of the orbitals or slight distortion can give a site a gradient or an asymmetry that the structure's symmetry forbids. Where it makes a site's atoms differ, the largest is given. An NQR line leaves out the hyperfine field of that order, which would split it."], "caution": "Some of these results are doubtful; see the notes after them.", "values": {"sites": {"Ba": {"Vzz_1e21_V_per_m2": 5.49, "asymmetry": 0.0, "isotope": "137Ba", "quadrupole_coupling_size_MHz": 31.3, "highest_NQR_line_MHz": 15.7}, "Sr": {"Vzz_1e21_V_per_m2": -4.03, "asymmetry": 0.63, "isotope": "87Sr", "quadrupole_coupling_size_MHz": 29.7, "highest_NQR_line_MHz": 4.79}, "Zn1": {"Vzz_1e21_V_per_m2": 3.64, "asymmetry": 0.0, "Vzz_axis": "along c", "isotope": "67Zn", "quadrupole_coupling_size_MHz": 10.7, "highest_NQR_line_MHz": 3.22}, "Zn2": {"Vzz_1e21_V_per_m2": 2.79, "asymmetry": 0.29, "Vzz_axis": "at right angles to c", "isotope": "67Zn", "quadrupole_coupling_size_MHz": 8.22, "highest_NQR_line_MHz": 2.43}, "Zn3": {"Vzz_1e21_V_per_m2": -2.91, "asymmetry": 0.3, "Vzz_axis": "along c", "isotope": "67Zn", "quadrupole_coupling_size_MHz": 8.57, "highest_NQR_line_MHz": 2.53}}}, "structure": {"cell": {"a": 9.767, "c": 4.43}, "sites": [["Ba", "2c", "1/3", "2/3", 0], ["Sr", "3g", 0.2521, 0, 0.5], ["Zn", "1a", 0, 0, 0], ["Zn", "3f", 0.7257, 0, 0], ["Zn", "3g", 0.6034, 0, 0.5]], "relaxed_in": "r²SCAN", "starting_structure": "a calculated one, made by putting other elements into a structure from the Materials Project or the Crystallography Open Database and relaxing it with the learned potential PET-OMat"}, "ground_state": {"method": "r²SCAN", "program": "dft", "energy_above_hull_meV_per_atom": 20, "magnetic_order": "ferromagnetic", "kind_of_order_is_decided_in_this_method": false}, "notes_on_the_results": {"notes": ["At Zn1, a coarser mesh of k-points changes the gradient by 9%.", "At Zn2, a coarser mesh of k-points changes the gradient by 6%.", "At Zn3, a coarser mesh of k-points changes the gradient by 6%.", "At Ba and Sr, a coarser mesh of k-points may change the gradient by up to a quarter, or by 0.04 × 10²¹ V/m² where it is small.", "The remaining notes are on the crystal's structure and ground state.", "The magnetic order is undecided, since no order with opposed spins was tried. DFT often gives a metal weak moments that the real one lacks, so this one's may not be real."]}, "run_times": {"this_property": ["r²SCAN single point with electric field gradients, 2 runs (12 atoms, spin-polarised): 63 s (275 k-points) and 1.7 min (686 k-points) on 16 vCPUs (AMD EPYC)."]}}